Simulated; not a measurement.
{"material": "amorphous SiO₂/largely crystalline HfO₂ with an oxide layer of 50% Eu and 50% Rb", "family": "dipole layers between amorphous silica and largely crystalline hafnia", "design": {"dopant": "Eu", "codopant": "Rb", "share": 50}, "added_cations_1e14_per_cm2": {"Eu": 3.63, "Rb": 3.63}, "method": "Learned potentials made this structure. NEP89 quenched the two films, and PET-MAD relaxed them, and then, with every mass set to 25 u, melted the middle of the stack at 5000 K, held it at 3200 K for 4.5 ps, cooled it to 1400 K in 9 ps and then to 100 K, and relaxed it. r²SCAN in VASP at 420 eV (PAW, Γ point, dipole correction) then relaxed it for up to 12 steps, towards 0.12 eV/Å. Atoms tagged 0 stayed where the potentials put them, and those tagged 2 moved as one body. A threshold shift is the vacuum step of a blank, which is the same stack with a layer of HfO₂, less this stack's. The learned potential is poor for open 4f shells, so it melted Y in place of Eu, and only the DFT relaxation tells the two apart. There Eu is trivalent, with its 4f electrons held in the core, so their levels are left out of the gap. Our DFT code has no PAW file of Eu, Gd or Yb with 4f in the core, so VASP calculated these cells. The undoped ones are our DFT code's.", "check_against_measurements": "This method missed its check: for six elements, differences between mean shifts were 0.32 V off, where 0.25 was allowed and predicting no change gives 0.44. That supports a large change's direction, and not its size. The other quantities are unchecked. No measured shift was compared for Eu. No measured shift was compared for Rb.", "limits": "There is no silicon channel, gate metal or fixed charge, and the layer was put at the interface by hand. The potentials have no explicit long-range electrostatics. PET-MAD's energies favour large dipoles more than r²SCAN's do, so it probably exaggerates differences between layers. The slab's free faces can set its gap. The melt's height is fixed by an assumed volume for each oxide, which the added thickness mostly repeats.", "note": "This is one small glass. Its step scatters from glass to glass by 0.6 to 1.2 V, depending on the layer, so only the mean of many is a prediction. A state's shares are of its weight inside VASP's PAW spheres, and another division would give other shares.", "zero_of_the_shifts": "The blank only adds HfO₂ to HfO₂, which should shift nothing, yet its vacuum step lies 0.26 ± 0.05 V from that of the stack with no layer, for an unknown cause. So the zero of these shifts is unsure by about that much, and those from the blank were mostly more negative than the measured ones.", "threshold_shift_of_all_cells_V": {"mean": -1.35, "standard_error": 0.097, "cells": 124, "mean_from_the_stack_with_no_layer": -1.085}, "r2SCAN": {"vacuum_step_hafnia_less_silica_eV": 0.158, "slab_gap_eV": 3.684, "highest_filled_state_shares": {"O": 0.82, "Si": 0.0, "Hf": 0.03, "Rb": 0.01, "Eu": 0.14}, "lowest_empty_state_shares": {"O": 0.56, "Si": 0.41, "Hf": 0.01, "Rb": 0.02, "Eu": 0.01}, "threshold_shift_V": -1.586, "largest_force_left_eV_per_angstrom": 0.078, "dopants": {"Eu": {"effective_coordination_number": 5.5, "oxygen_bond_angstrom": 2.313, "share_of_its_oxygens_on_Si": 0.3, "share_of_its_oxygens_on_Hf": 0.7}, "Rb": {"effective_coordination_number": 5.09, "oxygen_bond_angstrom": 2.923, "share_of_its_oxygens_on_Si": 0.67, "share_of_its_oxygens_on_Hf": 0.44}}, "Si_O_Si_bridges": 44, "oxygens_on_one_Si": 8, "O_O_bonds": 0}, "structure_from_the_learned_potentials": {"cell_angstrom": [10.5, 10.5, 29.0], "elements": "O Si Si Si O O O Si O O O Si Si O Si O Si Si Si O Si O O Si O O O Si Si O O O O O Si O O Si O O Si O O O O Si O O Si O O O O Si O Si O O O Si Si O O Si O O O O O O O O O O O O O O O Hf O O O Hf O O O Hf O O Hf O Hf O O O O Hf O O O Hf O O Hf O O Hf Hf Hf O O O Hf O Hf O O O O O Hf Hf Hf Hf O O O Hf Hf O O Hf O O O Hf Hf Hf O Hf O O O Rb O Eu O O Eu O O O O Rb Rb Eu Rb O Eu", "tags": "0011110000011011100100011010011000111010011111001101010011111000110111101221211111121212122121112112222112212112212122121212211112221222112122211111111111111111", "positions_angstrom": [[3.377, 3.662, 5.683], [4.443, 4.417, 6.667], [7.024, 6.334, 8.9], [2.297, 1.544, 10.555], [6.548, 5.062, 9.814], [3.13, 5.46, 13.296], [4.053, 10.207, 8.132], [3.452, 9.07, 7.129], [10.32, 10.194, 5.497], [0.429, 7.787, 6.78], [9.6, 4.135, 6.994], [6.205, 7.036, 13.472], [4.967, 0.462, 9.223], [0.727, 4.237, 5.039], [6.789, 2.881, 13.566], [3.728, 0.817, 10.244], [0.942, 7.035, 11.038], [1.226, 7.245, 8.128], [0.24, 4.218, 8.113], [6.699, 3.7, 12.171], [5.361, 7.169, 6.611], [0.87, 9.965, 7.952], [9.397, 2.346, 5.006], [8.6, 6.549, 11.376], [9.996, 7.37, 11.778], [4.699, 8.564, 6.225], [7.61, 2.484, 10.056], [9.644, 3.925, 5.408], [10.428, 0.563, 8.627], [2.362, 7.427, 11.706], [8.856, 0.318, 9.239], [4.219, 6.012, 6.544], [7.773, 5.666, 7.639], [6.551, 6.678, 5.619], [1.064, 2.15, 13.191], [0.916, 1.076, 9.8], [10.245, 3.654, 9.524], [0.819, 9.331, 6.451], [2.505, 3.117, 10.173], [2.749, 7.837, 7.966], [1.814, 3.294, 5.886], [8.04, 7.11, 9.926], [2.016, 1.289, 12.13], [6.542, 8.449, 14.154], [5.971, 5.909, 14.579], [3.575, 6.29, 12.024], [6.019, 4.172, 6.274], [0.948, 5.666, 8.224], [7.354, 1.025, 9.378], [6.119, 1.271, 8.282], [9.992, 1.498, 7.373], [0.992, 5.418, 11.01], [1.41, 1.772, 5.476], [3.829, 3.996, 9.806], [2.364, 9.515, 6.001], [7.235, 5.285, 6.129], [4.941, 7.128, 12.373], [10.426, 1.22, 13.882], [0.748, 7.753, 9.598], [10.401, 4.23, 11.034], [6.557, 3.625, 10.587], [4.112, 3.984, 8.192], [5.928, 7.349, 8.139], [10.37, 1.303, 5.792], [5.056, 3.081, 10.355], [1.977, 2.876, 14.255], [1.483, 3.366, 7.484], [7.54, 6.772, 12.518], [6.277, 0.009, 10.213], [8.985, 4.978, 11.322], [3.774, 5.417, 10.603], [8.346, 4.826, 5.013], [8.673, 1.547, 20.162], [3.386, 5.4, 22.177], [10.385, 0.149, 22.174], [8.674, 4.113, 20.105], [6.885, 7.927, 21.986], [0.008, 6.919, 18.24], [6.529, 7.073, 18.2], [3.298, 8.109, 19.825], [3.38, 6.589, 18.416], [1.618, 1.543, 20.398], [5.006, 9.242, 19.92], [10.386, 3.926, 23.562], [1.646, 9.318, 20.336], [8.634, 2.632, 23.934], [8.65, 2.317, 16.666], [1.635, 1.263, 22.456], [2.929, 9.344, 18.189], [5.134, 7.885, 23.942], [3.386, 3.924, 23.559], [7.457, 9.546, 18.624], [5.137, 1.262, 22.456], [8.331, 6.028, 16.566], [1.591, 6.763, 20.297], [1.881, 3.991, 19.566], [3.384, 2.673, 21.973], [8.754, 1.41, 14.977], [5.149, 1.537, 20.371], [1.639, 5.072, 23.993], [3.385, 0.146, 22.17], [8.635, 6.518, 22.474], [1.635, 2.632, 23.927], [7.007, 4.46, 18.325], [1.536, 5.529, 18.25], [8.636, 10.329, 23.99], [10.386, 5.402, 22.181], [6.705, 8.182, 19.873], [10.384, 9.182, 23.569], [1.55, 0.211, 18.836], [0.086, 1.63, 18.296], [5.135, 2.631, 23.928], [10.378, 2.677, 21.975], [8.737, 5.636, 18.496], [5.136, 5.071, 23.992], [0.014, 8.104, 19.871], [10.376, 7.929, 21.987], [8.633, 7.886, 23.948], [0.211, 3.166, 12.174], [6.884, 2.675, 21.974], [5.41, 9.57, 16.504], [8.635, 1.265, 22.459], [6.919, 2.916, 19.813], [5.138, 6.514, 22.47], [6.887, 3.924, 23.562], [6.804, 1.642, 18.292], [5.141, 6.744, 20.375], [10.204, 9.697, 18.675], [8.676, 0.704, 18.085], [3.386, 9.18, 23.565], [6.887, 5.4, 22.178], [1.637, 10.327, 23.987], [10.389, 2.99, 19.772], [5.134, 10.327, 23.988], [1.633, 7.886, 23.94], [8.637, 5.073, 23.994], [5.166, 5.564, 18.562], [3.433, 2.684, 19.896], [6.886, 9.18, 23.568], [4.985, 3.99, 19.787], [1.636, 6.515, 22.47], [6.886, 0.147, 22.174], [3.383, 7.925, 21.985], [8.622, 7.076, 20.161], [4.661, 0.116, 13.742], [10.282, 4.386, 18.215], [5.067, 0.18, 18.269], [2.034, 5.205, 16.406], [4.817, 4.742, 16.8], [6.907, 4.424, 16.041], [3.209, 1.496, 18.313], [8.55, 10.258, 16.122], [7.22, 1.293, 13.541], [5.478, 3.075, 14.487], [10.35, 5.173, 14.752], [8.392, 9.742, 12.165], [7.158, 8.471, 16.356], [3.379, 7.793, 15.871], [8.099, 3.448, 14.372], [3.529, 4.244, 15.025]]}, "structure_after_r2SCAN": {"cell_angstrom": [10.5, 10.5, 29.0], "elements": "O Si Si Si O O O Si O O O Si Si O Si O Si Si Si O Si O O Si O O O Si Si O O O O O Si O O Si O O Si O O O O Si O O Si O O O O Si O Si O O O Si Si O O Si O O O O O O O O O O O O O O O Hf O O O Hf O O O Hf O O Hf O Hf O O O O Hf O O O Hf O O Hf O O Hf Hf Hf O O O Hf O Hf O O O O O Hf Hf Hf Hf O O O Hf Hf O O Hf O O O Hf Hf Hf O Hf O O O Rb O Eu O O Eu O O O O Rb Rb Eu Rb O Eu", "tags": "0011110000011011100100011010011000111010011111001101010011111000110111101221211111121212122121112112222112212112212122121212211112221222112122211111111111111111", "positions_angstrom": [[3.377, 3.662, 5.683], [4.443, 4.417, 6.667], [7.026, 6.357, 8.893], [2.269, 1.614, 10.55], [6.523, 5.088, 9.769], [3.02, 5.656, 13.166], [4.053, 10.207, 8.132], [3.452, 9.07, 7.129], [10.32, 10.194, 5.497], [0.429, 7.787, 6.78], [9.6, 4.135, 6.994], [6.109, 7.194, 13.382], [4.943, 0.496, 9.224], [0.727, 4.237, 5.039], [6.729, 3.138, 13.563], [3.69, 0.879, 10.211], [0.895, 7.149, 10.996], [1.226, 7.245, 8.128], [0.24, 4.218, 8.113], [6.604, 3.901, 12.147], [5.361, 7.169, 6.611], [0.87, 9.965, 7.952], [9.397, 2.346, 5.006], [8.572, 6.66, 11.377], [9.966, 7.497, 11.757], [4.699, 8.564, 6.225], [7.559, 2.514, 10.11], [9.644, 3.925, 5.408], [10.428, 0.563, 8.627], [2.342, 7.588, 11.555], [8.837, 0.368, 9.239], [4.219, 6.012, 6.544], [7.773, 5.666, 7.639], [6.551, 6.678, 5.619], [1.079, 2.304, 13.202], [0.904, 1.104, 9.794], [10.217, 3.711, 9.536], [0.819, 9.331, 6.451], [2.462, 3.181, 10.144], [2.749, 7.837, 7.966], [1.814, 3.294, 5.886], [8.031, 7.157, 9.897], [1.997, 1.406, 12.133], [6.393, 8.627, 14.058], [5.825, 6.033, 14.433], [3.536, 6.444, 11.899], [6.019, 4.172, 6.274], [0.948, 5.666, 8.224], [7.33, 1.064, 9.4], [6.098, 1.32, 8.295], [9.992, 1.498, 7.373], [0.956, 5.535, 10.967], [1.41, 1.772, 5.476], [3.794, 4.054, 9.796], [2.364, 9.515, 6.001], [7.235, 5.285, 6.129], [4.916, 7.259, 12.209], [10.418, 1.403, 13.894], [0.66, 7.808, 9.534], [10.376, 4.34, 11.032], [6.506, 3.684, 10.583], [4.112, 3.984, 8.192], [5.928, 7.349, 8.139], [10.37, 1.303, 5.792], [5.003, 3.133, 10.374], [2.003, 3.03, 14.254], [1.483, 3.366, 7.484], [7.508, 6.952, 12.497], [6.247, 0.041, 10.219], [8.963, 5.089, 11.334], [3.729, 5.511, 10.512], [8.346, 4.826, 5.013], [8.491, 2.106, 20.056], [3.224, 5.984, 22.065], [10.222, 0.733, 22.062], [8.557, 4.658, 20.019], [6.722, 8.511, 21.875], [-0.142, 7.463, 18.16], [6.389, 7.626, 18.127], [3.141, 8.672, 19.721], [3.232, 7.132, 18.323], [1.465, 2.107, 20.297], [4.835, 9.795, 19.799], [10.223, 4.51, 23.451], [1.495, 9.873, 20.227], [8.472, 3.216, 23.822], [8.568, 2.757, 16.566], [1.473, 1.847, 22.345], [2.751, 9.89, 18.078], [4.972, 8.469, 23.83], [3.224, 4.509, 23.448], [7.262, 10.142, 18.56], [4.975, 1.846, 22.345], [8.185, 6.439, 16.514], [1.439, 7.327, 20.191], [1.731, 4.55, 19.479], [3.222, 3.258, 21.861], [8.732, 1.773, 14.921], [5.001, 2.116, 20.256], [1.477, 5.656, 23.882], [3.223, 0.731, 22.059], [8.473, 7.102, 22.362], [1.472, 3.216, 23.816], [6.855, 5.052, 18.367], [1.392, 6.075, 18.177], [8.473, 10.913, 23.879], [10.224, 5.986, 22.069], [6.531, 8.746, 19.788], [10.222, 9.766, 23.457], [1.39, 0.767, 18.752], [-0.066, 2.174, 18.232], [4.973, 3.215, 23.817], [10.216, 3.261, 21.864], [8.608, 6.174, 18.459], [4.974, 5.655, 23.88], [-0.134, 8.657, 19.784], [10.214, 8.513, 21.876], [8.47, 8.47, 23.837], [0.229, 3.305, 12.178], [6.722, 3.259, 21.862], [5.273, 10.052, 16.328], [8.472, 1.849, 22.347], [6.744, 3.478, 19.744], [4.975, 7.098, 22.358], [6.724, 4.508, 23.45], [6.667, 2.289, 18.15], [4.988, 7.319, 20.275], [10.029, 10.25, 18.616], [8.531, 1.246, 18.051], [3.223, 9.764, 23.454], [6.725, 5.984, 22.067], [1.474, 10.911, 23.876], [10.263, 3.549, 19.683], [4.972, 10.911, 23.877], [1.47, 8.47, 23.829], [8.475, 5.657, 23.883], [5.02, 6.119, 18.494], [3.276, 3.243, 19.806], [6.723, 9.764, 23.456], [4.798, 4.561, 19.71], [1.473, 7.099, 22.359], [6.724, 0.731, 22.062], [3.221, 8.509, 21.874], [8.465, 7.651, 20.067], [4.614, 0.453, 13.742], [10.148, 4.934, 18.133], [4.922, 0.749, 18.111], [1.917, 5.69, 16.347], [4.729, 5.177, 16.792], [6.851, 4.661, 16.1], [3.02, 2.07, 18.214], [8.47, 10.694, 16.077], [7.209, 1.559, 13.515], [5.434, 3.276, 14.51], [10.23, 5.488, 14.761], [8.311, 9.877, 12.286], [7.048, 8.901, 16.273], [3.14, 8.334, 15.787], [8.057, 3.756, 14.281], [3.473, 4.593, 15.012]]}, "run_times": ["melt and quench of 2 cells with the learned potential PET-MAD, 64 runs (160 atoms): 1,997 to 6,272 s each on 4 vCPUs (AMD EPYC, Intel Xeon).", "r²SCAN relaxation in VASP, 124 runs (160 atoms): 859 to 5,820 s each on 16 vCPUs (AMD EPYC, Intel Xeon).", "HSE06 single point in VASP, 4 runs (160 atoms): 1,174 to 1,704 s each on 16 vCPUs (AMD EPYC).", "r²SCAN relaxation in VASP, with no result as it passed its time limit: 24,004 s on 16 vCPUs (AMD EPYC)."]}